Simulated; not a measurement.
{"formula": "GaAs", "space_group": "P6_3mc", "property": "point defect", "of": {"defect": "O on As's site"}, "method": {"name": "r²SCAN supercell at one k-point, searched from several starting structures in PBEsol, corrected for its size, and set against HSE06's band edges", "program": "VASP 6.6.1, with our DFT code for the band edges and the permittivity, and pydefect 0.10.1 for the correction", "known_error": "Twenty donors' levels were 0.15 eV from measured ones on average, but the seven deeper than 0.1 eV were 0.4 off and the worst 1.4; formation energies were 0.5 eV off for Schottky and Frenkel pairs, nearly all in halides, and a like calculation of neutral oxygen vacancies was 0.8 eV off."}, "notes": ["Charges from +1 to −3 were calculated, in a supercell of 48 atoms whose images lie 10.4 Å apart. There, at one mean-value k-point, away from Γ, VASP relaxed 20 defect structures with PBEsol, and then, with r²SCAN, the best at each charge that the defect held. A relaxation stops, often at its first step in the second functional, once it is predicted to gain under 4 meV more in the first or 8 meV in the second, and that gain is counted. One that runs out of steps may have up to 50 meV left. The size correction (after Kumagai and Oba) uses a static permittivity of 12.7 to 13.4 by axis.", "O₂ is taken as no richer than at 1000 K and 1 bar, and all else is at 0 K.", "Only the nearest neighbours are listed, so longer bonds may be left out."], "structure": {"cell": {"a": 3.994, "c": 6.587}, "sites": [["Ga", "2b", "1/3", "2/3", 0], ["As", "2b", "1/3", "2/3", 0.3739]], "relaxed_in": "r²SCAN", "starting_structure": "a calculated one from the Open Quantum Materials Database"}, "values": {"host_band_gap_eV": 1.34, "stable_charges": [1, -1], "further_charges_may_be_stable": true, "transition_levels": [{"charges": "+1/-1", "above_valence_band_eV": 0.9, "below_conduction_band_eV": 0.45}], "formation_energy_with_fermi_level_at_valence_band_top_eV": {"+1": 1.62, "0": 2.59, "-1": 3.42, "-2": 5.1, "-3": 6.62}, "formation_energy_with_fermi_level_in_mid_gap_eV": 2.3, "growth_for_these_energies": {"favours_the_defect": "most", "chemical_potentials_from_elements_at_0_K_eV": {"O": -3.54, "As": -0.89}, "in_equilibrium_with": ["solid GaO from our own calculations"]}, "capture_of_a_carrier": {"charge_before": -1, "captures": "hole", "zero_phonon_line_eV": 0.83, "relaxation_energy_eV": 0.18, "mean_phonon_energy_meV": 29, "huang_rhys_factor": null, "classical_barrier_to_nonradiative_capture_eV": 0.57, "emission_peak_if_radiative_eV": 0.65, "emission_width_at_300_K_eV": 0.24}}, "ground_state": {"method": "r²SCAN", "program": "our DFT code", "energy_above_hull_meV_per_atom": 11, "magnetic_order": "none"}, "notes_on_the_results": {"notes": ["Aligned by the mean electrostatic potential, HSE06's valence-band top lies 0.15 eV below r²SCAN's, and its conduction-band bottom 0.25 eV above r²SCAN's, whose gap is 0.94 eV with the supercell's settings. Unless it is said below, a deep level stays put while those edges move, so its depth changes by that edge's shift.", "The level (+1/−1) takes more than one electron at once, but there the charge 0 lies 0.07 eV higher, so near that a negative U isn't shown.", "At a charge of +1, it has 3 Ga at 2.02 Å, where As had 4 Ga at 2.45 Å (of which 1 Ga is now 3.35 Å away), and lies 0.4 Å off the site. At a charge of −1, it has 3 Ga at 2.00 Å, where As had 4 Ga at 2.45 Å (of which 1 Ga is now 2.78 Å away), and lies 0.7 Å off the site.", "At a charge of −3 it or the atoms near it can rearrange, but the best such structure that was found misses being stable by 0.51 eV where it comes nearest: it has 3 Ga at 1.89 to 2.08 Å, where As had 4 Ga at 2.45 Å (of which 1 Ga is now 3.06 Å away), and lies 1.2 Å off the site, and 3 Ga atoms have moved 0.7 to 0.9 Å towards the defect's site.", "At a charge of −1 the defect can capture a hole from the valence-band top, which frees 0.83 eV. The atoms then move, by 4.9 amu^½ Å in mass-weighted distance, and give 0.18 eV to phonons, so the emission peaks at 0.65 eV. Of that relaxation, 0.02 eV is the correction for the cell's size, mostly for the ions' polarisation beyond it. The motion and its forces are only those within the cell. By the forces that set off that motion, the phonons' mean energy is 29 meV, and so the Huang–Rhys factor is 6.4. That makes the band 0.17 eV wide at half its height in the cold, and 0.24 eV at 300 K. The two states' parabolas cross 0.57 eV up, which is the classical barrier to capture without light. Any error in HSE06's gap passes into these energies. This capture is at the level (0/−1), 0.83 eV above the valence-band top and 0.51 eV below the conduction-band bottom. That isn't among the levels above, since the state at a charge of 0 misses being stable by 0.07 eV where it comes nearest. In that state, with one unpaired electron and 41% of the atoms' spin on four Ga, it has 4 Ga at 2.13 to 2.20 Å, where As had 4 Ga at 2.45 Å. Stiff modes rule the phonons' mean energy, and far softer ones the atoms' motion, so that Huang–Rhys factor can't be trusted. In our tests in GaN, this method's emission peaks were 0.15 to 0.9 eV too low.", "The remaining notes are on the crystal's structure and ground state.", "The crystal lies 11 meV per atom above another structure of this formula, a measured one (COD 9008845) in space group F-43m.", "At its size, the gap in r²SCAN is typically 20 to 40% too narrow, by our tests, and can be under half the real one."]}, "run_times": {"this_property": ["Our DFT code, r²SCAN single point (4 atoms, 144 k-points): 5 s on 4 vCPUs (AMD EPYC).", "Our DFT code, HSE06 single point with band energies (4 atoms, 196 k-points, bands at 1 k-point): 20 s on 16 vCPUs (AMD EPYC).", "Our DFT code, r²SCAN single point with band energies (4 atoms, 320 k-points, bands at 4 k-points): 7 s on 4 vCPUs (AMD EPYC).", "Our DFT code, r²SCAN DFPT Γ-point phonons, permittivity and Born charges with their ground state (4 atoms, 320 k-points, 1,152-point k-mesh for the density and further k-points of its own for the field's response): 88 s on 4 vCPUs (AMD EPYC).", "pydefect, finite-size charge corrections, 21 runs: 2 to 3 s each on 4 vCPUs, summing to 50 s.", "Its runs, timed or not, include those on the perfect crystal, and any on an element, but not those behind its hull of competing phases."]}}